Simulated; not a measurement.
{"formula": "Ti2Ta4In3C3", "space_group": "C2/c", "property": "Bader charges", "method": {"name": "r²SCAN, with Bader's analysis of the density", "program": "our DFT code", "known_error": "In our tests on over 100 crystals, our DFT code's and VASP's mean charges of an element differed by 0.01 e in the median, and by about 0.3 e at most, in perchlorates, where our DFT code's match a calculation with all the electrons."}, "notes": ["A Bader charge is not an oxidation state: in a salt it's usually smaller, and in an alloy it also counts how the atoms share the space.", "Our own script averages the atoms' charges, and gives any maximum of the density on a bond between two like atoms of a non-metal or metalloid to those atoms.", "Electrons between the atoms, as in an electride, count as an atom's unless the density has a maximum there.", "The values leave out spin–orbit coupling."], "structure": {"cell": {"a": 9.391, "b": 5.425, "c": 14.744, "beta": 102.28}, "sites": [["Ti", "8f", 0.0542, 0.082, 0.9172], ["Ta", "8f", 0.1107, 0.4134, 0.0825], ["Ta", "8f", 0.2241, 0.418, 0.4175], ["In", "4e", 0, 0.5857, 0.25], ["In", "8f", 0.1658, 0.0825, 0.2506], ["C", "4c", 0.25, 0.25, 0], ["C", "8f", 0.0829, 0.2485, 0.5]], "relaxed_in": "r²SCAN", "starting_structure": "a calculated one from the Open Quantum Materials Database"}, "values": {"mean_charges_e": {"Ti": 1.45, "Ta": 1.27, "In": -0.61, "C": -2.05}, "mean_basin_volumes_Å3": {"Ti": 10.0, "Ta": 14.8, "In": 22.9, "C": 11.9}}, "ground_state": {"method": "r²SCAN", "program": "our DFT code", "energy_above_hull_meV_per_atom": 10, "magnetic_order": "none"}, "run_times": {"this_property": ["Our DFT code, r²SCAN single point with Bader charges (24 atoms, 243 k-points): 61 s on 16 vCPUs (Intel Xeon)."]}}